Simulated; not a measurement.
{"formula": "Ba2GeAs2", "space_group": "P2_1/c", "property": "electronic permittivity and Born charges", "method": {"name": "HSE06 perturbation theory, with the ions held, on the structure from r²SCAN+rVV10", "program": "dft", "known_error": "In our tests of HSE06 on 19 crystals without moments, the electronic permittivity was typically 2% from the measured one, and at worst 35% too low."}, "notes": ["The structure's stability wasn't tested in HSE06."], "caution": "Some of these results are doubtful; see the notes after them.", "values": {"electronic_permittivity": null, "refractive_index": null, "principal_refractive_indices": null, "birefringence": null, "reflectance_below_the_gap": null, "electronic_polarisability_Å3_per_formula_unit": null, "electronic_permittivity_tensor": null, "born_charges_e": null}, "structure": {"cell": {"a": 8.743, "b": 9.69, "c": 7.662, "beta": 106.04}, "sites": [["Ba", "4e", 0.0034, 0.1418, 0.2577], ["Ba", "4e", 0.4824, 0.6625, 0.1022], ["Ge", "4e", 0.3604, 0.0318, 0.9756], ["As", "4e", 0.2363, 0.6003, 0.6637], ["As", "4e", 0.2436, 0.099, 0.6671]], "relaxed_in": "r²SCAN+rVV10", "starting_structure": "a calculated one from the Materials Project"}, "ground_state": {"method": "r²SCAN+rVV10", "program": "dft", "energy_above_hull_meV_per_atom": 0, "magnetic_order": "none"}, "notes_on_the_results": {"notes": ["Those differ slightly, which adds to the error of any difference between the runs, and can by itself fail a check.", "The numbers that follow are only as calculated, and are too unsure to count as results. The response to a field didn't converge with the k-points of our usual mesh, and no finer one was run.", "Electronic permittivity ε∞, with the ions held: 8.36 along b, and from 9.35 to 9.70 in the plane of a and c, with a mean of 9.13. Well below the gap and above the vibrations, the mean gives a refractive index of 3.022, and the birefringence is 0.224.", "Born charges in e, as means over directions: Ba1 +3.03 (principal values +2.04, +2.86 and +4.20), Ba2 +1.67 (principal values +0.60, +1.94 and +2.47), Ge +0.91 (principal values −0.51, +1.04 and +2.22), As1 −2.78 (principal values −3.61, −2.58 and −2.16), As2 −2.83 (principal values −3.95, −2.42 and −2.12).", "Where the gap without exact exchange is narrow or closed, as it is here, HSE06's electronic permittivity can be far off.", "The remaining notes are on the crystal's structure and ground state.", "At its size, the gap in r²SCAN+rVV10 is typically 20 to 40% too narrow, by our tests, and can be under half the real one."]}, "run_times": {"this_property": ["HSE06 single point (20 atoms, 16 k-points): 66 s on 16 vCPUs (Intel Xeon).", "HSE06 DFPT permittivity and Born charges with their ground state (20 atoms, 16 k-points): 59 min on 32 vCPUs (Intel Xeon).", "r²SCAN DFPT permittivity and Born charges with their ground state (20 atoms, 16 k-points): 2.1 min on 16 vCPUs (AMD EPYC).", "r²SCAN DFPT permittivity and Born charges with their ground state (20 atoms, 40 k-points, further k-points of its own for the field's response): 8 s on one H100 GPU.", "Together these used 32 vCPU-hours and 8 s of an H100."]}}